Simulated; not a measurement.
{"formula": "La4N2Se3", "space_group": "C2/c", "property": "Seebeck coefficient against doping and temperature", "of": {"carriers": "holes"}, "method": {"name": "Boltzmann equation at a constant relaxation time, on HSE06's bands with spin–orbit coupling, as our own script fitted them to its levels and r²SCAN's", "program": "The DFT code and BoltzTraP2 26.3.1", "known_error": "In our only tests with gaps over 1 eV in r²SCAN, on three oxides and TiCoSb, whose gaps reach 2.2 eV, it fell short of all 14 measured coefficients, typically by a third."}, "notes": ["BoltzTraP2 interpolated the bands from 358 k-points that symmetry leaves distinct, and misses further points near the edges by about 2 meV.", "Each mass is that of one parabolic band with as many holes and the same conductivity or Seebeck coefficient.", "The values without an axis are for grains of all orientations side by side. In so low a symmetry the axes are the conductivity's principal ones, which are found anew at each doping and temperature.", "While one sign of carrier conducts, the coefficient depends on how the relaxation time changes with energy, and not on its length. The second set of values has scattering in proportion to the density of states, which in doped crystals missed measurements by more, nearly always falling short, and sometimes had the wrong sign.", "The highest power factor is sought among the dopings of 10¹⁷ to 10²¹ per cm³ that give the coefficient the carriers' own sign, and leave the Fermi level within 0.5 eV of the gap.", "Doping only moves the Fermi level in the static crystal's bands, which is crude at 10²¹ per cm³. Phonon drag and polarons are left out, and whether the crystal can be so doped or so heated isn't calculated.", "The remaining notes are on the crystal's structure and ground state.", "The gap in r²SCAN+rVV10 is typically 20 to 30% too narrow, by our tests."], "values": {"net_doping_per_cm3": [1e+18, 1e+19, 1e+20, 1e+21], "seebeck_coefficient_microvolt_per_K": {"300 K": [658, 460, 266, 87], "600 K": [734, 535, 338, 146], "900 K": [776, 578, 380, 185]}, "seebeck_coefficient_with_scattering_by_density_of_states_microvolt_per_K": {"300 K": [593, 395, 202, 39], "600 K": [684, 486, 289, 105], "900 K": [737, 538, 341, 151]}, "seebeck_coefficient_by_axis_microvolt_per_K": {"best conducting": {"300 K": [656, 458, 264, 86], "600 K": [731, 533, 335, 144], "900 K": [770, 572, 374, 178]}, "second": {"300 K": [676, 478, 282, 97], "600 K": [745, 547, 349, 155], "900 K": [788, 590, 392, 198]}, "third": {"300 K": [642, 444, 249, 73], "600 K": [722, 523, 326, 138], "900 K": [771, 573, 375, 184]}}, "conductivity_over_relaxation_time_1e18_per_ohm_m_s": {"300 K": [0.019, 0.19, 1.9, 14], "600 K": [0.012, 0.12, 1.2, 9.8], "900 K": [0.0089, 0.088, 0.87, 7.6]}, "conductivity_over_relaxation_time_by_axis_1e18_per_ohm_m_s": {"best conducting": {"300 K": [0.031, 0.31, 3.0, 23], "600 K": [0.02, 0.2, 1.9, 16], "900 K": [0.014, 0.14, 1.4, 12]}, "second": {"300 K": [0.014, 0.14, 1.4, 12], "600 K": [0.01, 0.1, 1.0, 8.8], "900 K": [0.0079, 0.079, 0.78, 7.0]}, "third": {"300 K": [0.011, 0.11, 1.1, 7.1], "600 K": [0.0065, 0.065, 0.63, 4.9], "900 K": [0.0045, 0.045, 0.45, 3.8]}}, "fermi_level_below_the_valence_band_top_eV": {"300 K": [-0.14, -0.08, -0.01, 0.07], "600 K": [-0.34, -0.22, -0.1, 0.04], "900 K": [-0.56, -0.38, -0.2, -0.01]}, "conductivity_mass_in_electron_masses": {"300 K": [1.5, 1.5, 1.5, 2.0], "600 K": [2.3, 2.3, 2.4, 2.9], "900 K": [3.2, 3.2, 3.2, 3.7]}, "seebeck_mass_in_electron_masses": {"300 K": [3.6, 3.6, 3.6, 3.1], "600 K": [3.2, 3.2, 3.2, 2.9], "900 K": [3.0, 3.0, 3.0, 2.8]}, "highest_power_factor_over_relaxation_time_1e10_W_per_m_K2_s": {"300 K": 16, "600 K": 22, "900 K": 26}, "doping_at_that_power_factor_per_cm3": {"300 K": 3e+20, "600 K": 6e+20, "900 K": 1e+21}, "seebeck_coefficient_at_that_power_factor_microvolt_per_K": {"300 K": 173, "600 K": 189, "900 K": 188}, "gap_of_these_bands_eV": 2.36}, "structure": {"cell": {"a": 13.347, "b": 10.342, "c": 6.57, "beta": 89.96}, "sites": [["La", "8f", 0.1255, 0.1816, 0.0295], ["La", "8f", 0.1647, 0.422, 0.5741], ["N", "8f", 0.2058, 0.3745, 0.9164], ["Se", "4e", 0, 0.4031, 0.25], ["Se", "8f", 0.1162, 0.1308, 0.5356]], "relaxed_in": "r²SCAN+rVV10", "starting_structure": "a calculated one from the Materials Project"}, "ground_state": {"method": "r²SCAN+rVV10", "program": "dft", "energy_above_hull_meV_per_atom": 0, "magnetic_order": "none"}, "notes_on_the_results": {"notes": ["The bands are r²SCAN's, corrected by a fit to HSE06's own levels at 35 k-points. Near the edges the fit misses a point that is left out of it by about 6 meV, on average.", "The bands have a gap of 2.36 eV, against a gap of 1.90 eV in r²SCAN with spin–orbit coupling. HSE06 places f bands only roughly, so these results would be unreliable if the narrow f bands of La lay near a band edge, which this calculation doesn't tell.", "Within 0.3 eV of their top, the valence bands have maxima at a point near k = (0.21, 0.67, 0.03) (2 valleys), at the zone-boundary point k = (0.5, 0.5, 0.5) (2 valleys, 0.02 eV lower), at the zone-boundary point k = (0, 0, 0.5) (one valley, 0.14 eV lower), at a point near k = (0.17, 0.62, −0.15) (4 valleys, 0.16 eV lower) and further off at other points. Here k is in the reciprocal axes of the conventional cell. Valleys with a barrier of under 15 meV between them count as one."]}, "run_times": {"this_property": ["r²SCAN single point (18 atoms, 24 k-points): 17 s on 4 vCPUs (AMD EPYC).", "r²SCAN single point (18 atoms, 90 k-points): 15 s on 16 vCPUs (AMD EPYC).", "r²SCAN single point with band energies, 3 runs (18 atoms, 24 k-points): from 12 s (bands at 63 k-points) to 19 s (bands at 66 k-points) on 16 vCPUs, summing to 46 s.", "r²SCAN single point with band energies (18 atoms, 24 k-points, bands at 15 k-points): 21 s on 4 vCPUs (AMD EPYC).", "r²SCAN+SOC single point with band energies, 9 runs (18 atoms, 24 k-points): from 22 s (bands at 4 k-points) to 1.7 min (bands at 61 k-points) on 16 vCPUs (AMD EPYC), summing to 10 min.", "Gaussian-process model of a hybrid's correction to the bands, 3 runs: 3 to 5 s each on 4 vCPUs (AMD EPYC), summing to 11 s.", "HSE06+SOC single point with band energies, 3 runs (18 atoms, 8 k-points, light settings): from 2.4 min (bands at 9 k-points) to 2.5 min (bands at 12 k-points) on 32 vCPUs (AMD EPYC), summing to 7.2 min.", "BoltzTraP2, band interpolation and Boltzmann transport (18 atoms, 16 bands, 358 irreducible k-points): 6 s on 4 vCPUs (AMD EPYC).", "BoltzTraP2, band interpolation and search for valleys (18 atoms, 16 bands, 358 irreducible k-points): 2 s on 4 vCPUs (AMD EPYC).", "Together these used 6.8 vCPU-hours."]}}